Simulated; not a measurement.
{"formula": "Y3AlO6", "space_group": "Cmc2_1", "property": "refractive index and optical absorption", "method": {"name": "r²SCAN by independent particles, moved to HSE06's gap, without excitons, local fields, phonons or spin–orbit coupling", "program": "dft", "known_error": "In our tests on 54 crystals with direct gaps over 1.2 eV, it missed the refractive index measured below the gap by 3% on average, while Abbe numbers were about a quarter too high, and absorption near the edge was often only half the measured."}, "notes": ["The onsets share the error of HSE06's gap. In our tests on 19 crystals other than halides to which it gave over 6 eV, HSE06 missed the measured gap, mostly an edge of absorption, by 0.65 eV on average, and was usually too narrow.", "The remaining notes are on the crystal's structure and ground state.", "The gap in r²SCAN is typically 20 to 30% too narrow, by our tests."], "caution": "The crystal's structure or ground state is in some doubt; see the notes after the results.", "structure": {"cell": {"a": 8.818, "b": 11.051, "c": 5.354}, "sites": [["Y", "4a", 0, 0.1032, 0], ["Y", "8b", 0.1927, 0.394, 0.0447], ["Al", "4a", 0, 0.3056, 0.5815], ["O", "4a", 0, 0.2864, 0.254], ["O", "4a", 0, 0.4548, 0.7069], ["O", "8b", 0.1531, 0.238, 0.7454], ["O", "8b", 0.1605, 0.0158, 0.2738]], "relaxed_in": "r²SCAN", "starting_structure": "a calculated one from the Materials Project"}, "values": {"refractive_index_at_long_wavelengths": 1.87, "electronic_permittivity": 3.5, "refractive_index_at_589_nm": 1.9, "refractive_index_at_589_nm_by_polarisation": {"along a": 1.9, "along b": 1.89, "along c": 1.9}, "birefringence_at_long_wavelengths": 0.017, "birefringence_at_589_nm": 0.018, "abbe_number": 50, "onset_of_direct_absorption_at_1_per_μm_eV": 6.51, "onset_above_band_gap_eV": 0.43, "onset_of_direct_absorption_at_10_per_μm_eV": 6.7, "direct_absorption_at_589_nm_per_μm": 0, "efficiency_of_an_ideal_solar_cell_0.5_μm_thick_by_direct_absorption_percent": 0.0}, "ground_state": {"method": "r²SCAN", "program": "dft", "energy_above_hull_meV_per_atom": 15, "magnetic_order": "none"}, "notes_on_the_results": {"notes": ["Every transition is moved up by 0.97 eV, which makes the least direct gap 6.21 eV, as in HSE06. The band gap in HSE06 is 6.07 eV, and without phonons nothing is absorbed between the two.", "The transition across r²SCAN's least direct gap, at Γ, is weak: its Kane energy 2|p|²/m is 0.52 eV, as a mean over polarisations (0.00 along a, 0.00 along b and 1.5 along c). The first transition at that point whose mean Kane energy is 1 eV or more lies 0.46 eV higher.", "Some polarisation reaches 1 per μm at 6.26 eV, and at 6.62 eV all of them do, a spread of 0.36 eV. By axis, it is first reached at 6.49 eV along a, 6.62 eV along b and 6.26 eV along c.", "Up to 13 eV, the mean ε₂, smoothed, has a peak of 5.8 at 10.8 eV.", "The remaining notes are on the crystal's structure and ground state.", "Learned potentials relaxed some other structures of this formula and put them higher, and DFT didn't calculate them, so one may still be lower."]}, "run_times": {"this_property": ["HSE06 single point with band energies (20 atoms, 36 k-points, bands at 5 k-points): 57 s on 16 vCPUs (AMD EPYC).", "r²SCAN single point with independent-particle optics, 2 runs (20 atoms, 72 k-points): 20 s (1 k-point for the optics, 67 empty bands) and 3.6 min (88 empty bands) on 4 vCPUs (AMD EPYC).", "Together these used 31 vCPU-minutes."]}}